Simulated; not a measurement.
{"formula": "ReGaGe", "space_group": "I4mm", "property": "electric field gradients and quadrupole couplings", "method": {"name": "r²SCAN", "program": "dft", "known_error": "In our tests on 74 crystals, 83 quadrupole couplings of various elements lay typically 10% from the measured ones, and within 25% four times in five, though small ones can be far off."}, "notes": ["The gradients are for atoms at rest. Vzz is the tensor's principal value of largest size. A coupling is the size of eQVzz/h, for the isotope's tabulated quadrupole moment Q (Stone, IAEA, INDC(NDS)-0833, 2021). The gradients are calculated with harder PAW data than usual, which can change the gradients at elements other than Re by about a tenth.", "Spin–orbit coupling is left out, which can move the gradients at and beside Re. In our tests it moved some heavy elements' by next to nothing, and Bi's in Bi₂Se₃ by over half.", "The remaining notes are on the crystal's structure and ground state.", "In an intermetallic compound, boride, carbide or silicide of a transition metal, the gap in r²SCAN can be too wide as well as too narrow."], "values": {"sites": {"Re": {"Vzz_1e21_V_per_m2": -15.0, "asymmetry": 0.0, "Vzz_axis": "along c (along its bonds to Ga and Ge)", "isotope": "187Re", "quadrupole_coupling_size_MHz": 703, "highest_NQR_line_MHz": 211}, "Ga": {"Vzz_1e21_V_per_m2": -4.5, "asymmetry": 0.0, "isotope": "69Ga", "quadrupole_coupling_size_MHz": 18.6, "highest_NQR_line_MHz": 9.31}, "Ge": {"Vzz_1e21_V_per_m2": -0.94, "asymmetry": 0.0, "isotope": "73Ge", "quadrupole_coupling_size_MHz": 4.47, "highest_NQR_line_MHz": 0.745}}}, "structure": {"cell": {"a": 3.258, "c": 8.144}, "sites": [["Re", "2a", 0, 0, 0], ["Ga", "2a", 0, 0, 0.331], ["Ge", "2a", 0, 0, 0.6571]], "relaxed_in": "r²SCAN", "starting_structure": "a calculated one, made by putting other elements into a structure from the Materials Project or the Crystallography Open Database and relaxing it with the learned potential PET-OMat"}, "ground_state": {"method": "r²SCAN", "program": "dft", "energy_above_hull_meV_per_atom": 35, "magnetic_order": "none"}, "notes_on_the_results": {"notes": ["By Löwdin's projections, Re's d orbitals hold 6.27 electrons, and dxy + dx²−y² − (dxz + dyz)/2 − dz² is −0.12, with z along the axis of Vzz. These counts move charge from anions to cations, so they compare only between sites with like neighbours, and to about 0.03 electron. A positive imbalance makes Vzz more positive, but uneven p orbitals, which aren't counted, often outweigh it."]}, "run_times": {"this_property": ["r²SCAN single point with electric field gradients (3 atoms, 4,800 k-points, 800 eV cutoff): 56 s on 4 vCPUs (Intel Xeon).", "r²SCAN single point (3 atoms, 4,800 k-points): 21 s on 4 vCPUs (Intel Xeon).", "Together these used 5.1 vCPU-minutes."]}}